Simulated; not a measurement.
{"formula": "Ba2GeO4", "space_group": "P2_1/c", "property": "point defect", "of": {"defect": "N on O's site", "site": ["O", "4e", 0.231, 0.1826, 0.9269]}, "method": {"name": "r²SCAN supercell at one k-point, searched from several starting structures in PBEsol, relaxed in VASP, given its energies by single points in our DFT code, corrected for its size, and set against HSE06's band edges", "program": "VASP 6.6.1 for the supercells' structures, with our DFT code for their energies, our DFT code for the band edges and the permittivity, and pydefect 0.10.1 for the correction", "known_error": "Twenty-four acceptors' levels were 0.26 eV from measured ones on average, and mostly too deep; formation energies were 0.5 eV off for Schottky and Frenkel pairs, nearly all in halides, and a like calculation of neutral oxygen vacancies was 0.8 eV off. All those tests but the oxygen vacancies' had VASP's energies for the supercells, and not our DFT code's. The cells weren't relaxed again in our DFT code, which would usually change the energies only slightly. A capture's relaxation and emission peak are more sensitive to that."}, "notes": ["The remaining notes are on the crystal's structure and ground state.", "The gap in r²SCAN is typically 20 to 30% too narrow, by our tests."], "caution": "Some of these results are doubtful; see the notes after them.", "values": {"host_band_gap_eV": 5.83, "stable_charges": null, "transition_levels": [{"charges": "+3/+2", "above_valence_band_eV": null, "below_conduction_band_eV": null}, {"charges": "+2/+1", "above_valence_band_eV": null, "below_conduction_band_eV": null}, {"charges": "+1/0", "above_valence_band_eV": null, "below_conduction_band_eV": null}, {"charges": "0/-1", "above_valence_band_eV": 2.52, "below_conduction_band_eV": 3.31}], "formation_energy_with_fermi_level_at_valence_band_top_eV": {"+3": null, "+2": null, "+1": null, "0": 2.32, "-1": 4.83}, "formation_energy_with_fermi_level_in_mid_gap_eV": 1.92, "growth_for_these_energies": {"favours_the_defect": "most", "chemical_potentials_from_elements_at_0_K_eV": {"N": -1.03, "O": -3.86}, "in_equilibrium_with": ["N₂ gas at 1000 K and 1 bar", "solid Ba₃GeO₅ from the Materials Project", "solid BaGe₂ from the Materials Project"]}, "unpaired_electrons": {"+3": null, "+2": null, "+1": 0, "0": 1, "-1": 0}, "capture_of_a_carrier": {"charge_before": 0, "captures": "electron", "zero_phonon_line_eV": 3.31, "relaxation_energy_eV": null, "mean_phonon_energy_meV": null, "huang_rhys_factor": null, "classical_barrier_to_nonradiative_capture_eV": null, "emission_peak_if_radiative_eV": null, "emission_width_at_300_K_eV": null}}, "structure": {"cell": {"a": 6.01, "b": 7.61, "c": 11.832, "beta": 118.13}, "sites": [["Ba", "4e", 0.0355, -0.0012, 0.3028], ["Ba", "4e", 0.3192, 0.658, 0.5793], ["Ge", "4e", 0.336, 0.2209, 0.5805], ["O", "4e", 0.1459, 0.1805, 0.1399], ["O", "4e", 0.231, 0.1826, 0.9269], ["O", "4e", 0.299, 0.5074, 0.073], ["O", "4e", 0.3457, 0.7222, 0.3249]], "relaxed_in": "r²SCAN", "starting_structure": "a calculated one from the Alexandria database"}, "ground_state": {"method": "r²SCAN", "program": "our DFT code", "energy_above_hull_meV_per_atom": 0, "magnetic_order": "none"}, "notes_on_the_results": {"notes": ["Charges from +3 to −1 were calculated, in a supercell of 56 atoms whose images lie 9.7 Å apart. There, at one mean-value k-point, away from Γ, VASP relaxed 21 defect structures with PBEsol, and then, with r²SCAN, the best at each charge that the defect held. A relaxation stops, often at its first step in the second functional, once it is predicted to gain under 4 meV more in the first or 8 meV in the second, and that gain is counted. One that runs out of steps may have up to 50 meV left. The size correction (after Kumagai and Oba) uses a static permittivity of 13 to 21 by axis. Of three sites it is on the one that is lowest at a charge of −1, by 0.11 and 0.15 eV in PBEsol. Its other charges were started only there, and on another site its levels may differ. Of the four sites that O has, only three were calculated.", "Aligned by the mean electrostatic potential, HSE06's valence-band top lies 0.78 eV below r²SCAN's, and its conduction-band bottom 0.21 eV above r²SCAN's, whose gap is 4.83 eV with the supercell's settings. Unless it is said below, a deep level stays put while those edges move, so its depth changes by that edge's shift.", "The formation energies and levels are from single points in our DFT code with r²SCAN, at the same k-point, on the structures that VASP relaxed: the perfect cell's and the defect's at charges of +3, +2, +1, 0 and −1. The elements' energies are our DFT code's too, as the chemical potentials are. The structures, the spins, the orbitals that decide which states count and the relaxation that follows a capture are VASP's. So are r²SCAN's own gap and band edges above, and the energy by which the perfect crystal traps a carrier, which therefore compares only roughly with the energies here.", "At a charge of −1, it has 1 Ge at 1.80 Å and 1 Ba at 2.68 Å, where O had 1 Ge at 1.78 Å and 1 Ba at 2.78 Å. At a charge of 0, with one unpaired electron and 80% of the atoms' spin on one N, it has 1 Ge at 1.86 Å, where O had 1 Ge at 1.78 Å. At a charge of +2, with one unpaired electron and 89% of the atoms' spin on one N and one O, it has 1 O at 1.33 Å and 1 Ge at 1.91 Å, where O had 1 Ge at 1.78 Å, and one O atom has moved 2.1 Å towards the defect's site. At a charge of +3, with two unpaired electrons and 84% of the atoms' spin on one N and one O, it has 1 O at 1.24 Å, where O had 1 Ge at 1.78 Å (of which 1 Ge is now 2.03 Å away), and one O atom has moved 2.0 Å towards the defect's site.", "At a charge of 0 the defect can capture an electron from the conduction-band bottom, which frees 3.31 eV. The energy that the atoms then give to phonons is too sensitive to the small forces that were left on the initial structure, so it isn't given, and nor is what follows from it. Any error in HSE06's gap passes into these energies. The electron is taken from its band's edge, though by this method it first traps itself in this crystal, by 0.62 eV, which would lower the zero-phonon line by as much.", "The closed shell at a charge of +1 came out unstable beside a stable open one, from whose structure it wasn't started. So a lower form or spin of it may have been missed, and its energy and levels aren't settled.", "These numbers aren't settled, and are only for information. With the Fermi level at the valence-band top, the formation energy came out at 1.06 eV at a charge of +1.", "N₂ and O₂ are taken as no richer than at 1000 K and 1 bar, and all else is at 0 K. With the Fermi level near enough to the valence-band top, or less than 0.99 eV below the conduction-band bottom, its energy is below zero, so it would form until it had pushed the Fermi level back.", "Its structure at a charge of +1 isn't described here, and may differ by bonds that are broken or made. No charge more positive than +3 was calculated, though it may reach one, so a level may be missing, and the formation energy too high. Each charge's spin was chosen at a k-point that splits degenerate levels, and in PBEsol unless another came close there, so a higher one may be the true one. Only the nearest neighbours are listed, so longer bonds may be left out. HSE06 often makes so wide a gap too narrow, by a few tenths of an eV or, in the widest, by over 2 eV, so levels may lie further from one edge or both than is given, and one just inside the true gap may be missed. The edges' error also passes into the formation energies of charged states, and of those with a shallow or localised carrier.", "With two or more holes, this defect may have a lower structure than the search found, since the atoms around it can then bond or move in more ways than were tried. So the values that this is likeliest to change aren't given, and the others are for the structures that were found."]}, "run_times": {"this_property": ["Our DFT code, r²SCAN single point (28 atoms, 24 k-points): 15 s on 4 vCPUs (AMD EPYC).", "Our DFT code, HSE06 single point with band energies (28 atoms, 12 k-points, bands at 1 k-point): 2.2 min on 16 vCPUs (AMD EPYC).", "Our DFT code, r²SCAN single point with band energies (28 atoms, 40 k-points, bands at 4 k-points): 11 s on 16 vCPUs (AMD EPYC).", "Our DFT code, r²SCAN DFPT Γ-point phonons, permittivity and Born charges with their ground state (28 atoms, 24 k-points, further k-points of its own for the field's response): 2.0 min on 16 vCPUs (AMD EPYC).", "pydefect, finite-size charge corrections, 24 runs: 1 to 3 s each on 4 vCPUs, summing to 51 s.", "Our DFT code, r²SCAN single point, 6 runs (56 atoms, 1 k-point): from 24 s (charged cell) to 75 s (spin-polarised) on 4 vCPUs (Intel Xeon), summing to 4.4 min.", "Its runs, timed or not, include those on the perfect crystal, and any on an element, but not those behind its hull of competing phases."]}}